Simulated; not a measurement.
{"formula": "Mg2Rh3Ge", "space_group": "Cmmm", "property": "relaxed structure and formation energy", "method": {"name": "r²SCAN", "program": "dft", "known_error": "On alloys and other crystals with few anions or none in our tests, it missed measured formation enthalpies by 0.05 eV per atom and volumes by 1.5% on average. Its competing phases and elements may have used any of our builds. Put on one zero, their energies agreed within 0.13 meV per atom in nine of ten, but about one magnetic run in fifty ended in another state."}, "notes": ["A learned potential took the relaxation's first steps, and DFT finished it. No distortion of lower symmetry was looked for, except any that an order of spins or orbitals brings, so the crystal may be unstable against one.", "The hull is built from a list of measured and predicted phases of these elements, in the same method. Most of those were relaxed by a learned potential and then loosely by DFT, which in a few left the potential's cell as it was.", "In our tests the cohesive energies of 22 transition metals missed by 0.4 eV per atom on average, and a compound carries its elements' errors in proportion.", "The states at the Fermi level are averaged over about 0.1 eV.", "A label such as Mg1 counts that element's sites, in the structure's order.", "The formation energy is relative to hcp Mg, fcc Rh and diamond Ge."], "values": {"formation_energy_eV_per_atom": -0.651, "energy_above_hull_meV_per_atom": 8, "cohesive_energy_eV_per_atom": 4.59, "band_gap_eV": 0.0, "states_at_fermi_level_per_eV_per_atom": 0.22, "unenhanced_sommerfeld_coefficient_mJ_per_K2_per_mol_of_atoms": 0.51, "density_g_per_cm3": 8.37, "volume_Å3_per_atom": 14.22, "magnetic_order": "none", "dimensions_of_bonding": 3, "is_polar": false, "nearest_neighbours_Å": {"Rh–Ge": 2.52, "Mg–Rh": 2.61}, "neighbours": {"Mg1": "8 Rh (4 at 2.67 and 4 at 2.77 Å) and 6 Mg (4 at 3.05 and 2 at 3.07 Å)", "Mg2": "8 Rh (4 at 2.61 and 4 at 2.64 Å), 4 Ge at 2.97 Å and 2 Mg at 3.07 Å", "Mg3": "8 Rh (2 at 2.65, 2 at 2.68 and 4 at 2.71 Å), 4 Mg (2 at 3.04 and 2 at 3.05 Å) and 2 Ge at 3.07 Å", "Rh1": "2 Ge at 2.52 Å, 6 Mg (2 at 2.61, 2 at 2.67 and 2 at 2.68 Å) and 6 Rh (1 at 2.97, 4 at 3.10 and 1 at 3.17 Å)", "Rh2": "3 Ge (2 at 2.58 and 1 at 2.61 Å), 5 Mg at 2.64 to 2.77 Å and 5 Rh (1 at 2.84, 2 at 2.94 and 2 at 3.10 Å)", "Ge": "8 Rh (2 at 2.52, 4 at 2.58 and 2 at 2.61 Å) and 4 Mg (2 at 2.97 and 2 at 3.07 Å)"}, "shortest_distances_of_other_pairs_Å": {"Ge–Ge": 3.21}, "lowest_mixture_of_other_formulas": [{"formula": "Mg3Rh4Ge", "space_group": "R-3m", "share_of_atoms": 0.667, "formation_energy_eV_per_atom": -0.626, "structure_is_by_analogy": true}, {"formula": "MgRh2Ge", "space_group": "Fm-3m", "share_of_atoms": 0.333, "formation_energy_eV_per_atom": -0.639, "structure_is_from": "the Materials Project"}], "energy_above_that_mixture_meV_per_atom": -21}, "structure": {"cell": {"a": 4.303, "b": 12.934, "c": 6.134}, "sites": [["Mg", "2a", 0, 0, 0], ["Mg", "2d", 0, 0, 0.5], ["Mg", "4i", 0, 0.3332, 0], ["Rh", "4l", 0, 0.5, 0.2583], ["Rh", "8n", 0, 0.1725, 0.2689], ["Ge", "4j", 0, 0.342, 0.5]], "relaxed_in": "r²SCAN", "before_relaxation": {"source": "a calculated one from the Alexandria database", "space_group": "Cmmm", "cell": {"a": 4.344, "b": 13.051, "c": 6.19}, "sites": [["Mg", "2a", 0, 0, 0], ["Mg", "2d", 0, 0, 0.5], ["Mg", "4i", 0, 0.3333, 0], ["Rh", "4l", 0, 0.5, 0.2579], ["Rh", "8n", 0, 0.1723, 0.268], ["Ge", "4j", 0, 0.3417, 0.5]]}}, "notes_on_the_results": {"notes": ["The crystal lies 8 meV per atom above another structure of this formula, one from OQMD in space group P-3m1. That structure has a formation energy of −0.659 eV per atom and 14.1 Å³ per atom, and is listed with 6 atoms in its primitive cell. On its own mesh of k-points, that structure's gap is zero in r²SCAN.", "No lower state came from starting with parallel spins."]}, "run_times": {"relaxation_and_ground_state": ["The learned potential PET-MAD, first guess at the structure, which DFT may not use (12 atoms): 10 s on 4 vCPUs (Intel Xeon).", "r²SCAN single point, 4 runs (12 atoms): from 11 s (72 k-points, spin-polarised) to 44 s (192 k-points, spin-polarised, light settings) on 4 vCPUs, summing to 93 s.", "r²SCAN single point (12 atoms, 540 k-points): 7 s on 16 vCPUs (AMD EPYC).", "r²SCAN relaxation (12 atoms, 216 k-points, 5 steps): 9 s on 16 vCPUs (AMD EPYC).", "r²SCAN single point with band energies (12 atoms, 270 k-points, bands at 238 k-points): 7 s on 16 vCPUs (AMD EPYC).", "Together these used 13 vCPU-minutes."]}}